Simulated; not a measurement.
{"formula": "TlU(PO4)2", "space_group": "P-3m1", "property": "Bader charges", "method": {"name": "r²SCAN+U (U = 1 eV on uranium), with Bader's analysis of the density", "program": "our DFT code", "known_error": "In our tests on over 100 crystals, our DFT code's and VASP's mean charges of an element differed by 0.01 e in the median, and by about 0.3 e at most, in perchlorates, where our DFT code's match a calculation with all the electrons."}, "notes": ["Sites are numbered by element in the order of the structure's list, and are given only where an element's atoms differ by 0.05 e or more.", "A Bader charge is not an oxidation state: in a salt it's usually smaller, and in an alloy it also counts how the atoms share the space.", "Our own script averages the atoms' charges, and gives any maximum of the density on a bond between two like atoms of a non-metal or metalloid to those atoms.", "The values leave out spin–orbit coupling.", "The remaining notes are on the crystal's structure and ground state.", "The ground state's moments on uranium are the spins alone, without the orbital moments that spin–orbit coupling brings. The real moments on uranium, and their order, may be quite different, or they may vanish.", "In our tests on UO₂, CeO₂ and CeF₃, the gap in r²SCAN+U was about 1 to 3 eV too narrow (against the measured gaps in Chen and Kaltsoyannis, J. Phys. Chem. C 126, 11426, 2022; Lukens et al., Chemical Science, 2023; and Itoh et al., Journal of Luminescence, 2009).", "With spin–orbit coupling a gap in r²SCAN+U is usually too narrow, so it needn't be nearer the real one than the gap without.", "r²SCAN+U can choose the wrong magnetic order, or give one to a crystal that really has none."], "caution": "The crystal's structure or ground state is in some doubt; see the notes after the results.", "values": {"mean_charges_e": {"Tl": 0.89, "U": 3.05, "P": 3.87, "O": -1.46}, "charges_of_unlike_sites_e": {"O1": -1.51, "O2": -1.44}, "mean_basin_volumes_Å3": {"Tl": 32.3, "U": 15.5, "P": 3.0, "O": 17.7}}, "structure": {"cell": {"a": 5.453, "c": 8.173}, "sites": [["Tl", "1a", 0, 0, 0], ["U", "1b", 0, 0, 0.5], ["P", "2d", "1/3", "2/3", 0.2678], ["O", "2d", "1/3", "2/3", 0.0871], ["O", "6i", 0.1815, 0.8185, 0.3437]], "relaxed_in": "r²SCAN+U (U = 1 eV on uranium)", "starting_structure": "a guess, made by putting other elements into another crystal's structure, and relaxing or resizing it with learned potentials"}, "ground_state": {"method": "r²SCAN+U", "program": "our DFT code", "energy_above_hull_meV_per_atom": 15, "magnetic_order": "ferromagnetic", "kind_of_order_is_decided_in_this_method": false}, "notes_on_the_results": {"notes": ["The basins leave out 7% of the cell, where the density is under 0.001 electrons per bohr³.", "The remaining notes are on the crystal's structure and ground state.", "The magnetic order is undecided, since the lowest states are too close to rank with confidence.", "The gap depends on the order: in r²SCAN+U and on the same k-points, another state, with opposed spins and no net moment, has a gap that is 0.07 eV wider."]}, "run_times": {"this_property": ["Our DFT code, r²SCAN+U single point with Bader charges (12 atoms, 288 k-points, spin-polarised): 34 s on 16 vCPUs (Intel Xeon)."]}}